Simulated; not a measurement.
{"formula": "C14H10CuN4O6S2", "space_group": "P-1", "property": "effective masses", "method": {"name": "r²SCAN+rVV10 without spin–orbit coupling or phonons, as the bare bands' conductivity masses, averaged over each edge's carriers at 300 K", "program": "The DFT code and BoltzTraP2 26.3.1"}, "notes": ["A carrier's mass is the harmonic mean over directions.", "The distance to the next band is the least at one k-point, among the states within 0.1 eV of the edge.", "The moments are held in their order, which a real crystal may have lost at 300 K. Another order, even of nearly the same energy, can halve or double a heavy mass.", "Values are capped at 50 mₑ. A heavier mass is only rough, and the interpolation's noise can make it far too light.", "Coordinates of k are in the reciprocal axes of the conventional cell.", "The remaining notes are on the crystal's structure and ground state.", "r²SCAN binds monovalent Cu in oxides too weakly against divalent Cu and the metal, by about 0.1 eV for each Cu atom in our test against measurement. So it makes Cu₂O unstable against CuO and Cu, though the real one is stable.", "Without a U, the gap in r²SCAN+rVV10 of a compound with moments on an open d shell can be several times too narrow.", "r²SCAN+rVV10 can choose the wrong magnetic order, or give one to a crystal that really has none."], "caution": "Some of these results are doubtful; see the notes after them.", "structure": {"cell": {"a": 8.873, "b": 9.07, "c": 11.039, "alpha": 88.98, "beta": 70.5, "gamma": 78.76}, "sites": [["Cu", "2i", 0.0727, 0.2172, 0.0269], ["C", "2i", 0.1332, 0.0294, 0.2209], ["C", "2i", 0.1754, 0.8615, 0.3913], ["C", "2i", 0.1771, 0.6977, 0.0691], ["C", "2i", 0.2156, 0.5081, 0.2349], ["C", "2i", 0.2375, 0.9587, 0.2961], ["C", "2i", 0.2649, 0.7948, 0.469], ["C", "2i", 0.2721, 0.61, 0.1443], ["C", "2i", 0.3153, 0.4279, 0.2998], ["C", "2i", 0.3926, 0.9837, 0.2781], ["C", "2i", 0.4214, 0.8215, 0.4494], ["C", "2i", 0.4319, 0.6302, 0.1194], ["C", "2i", 0.4671, 0.453, 0.8184], ["C", "2i", 0.4843, 0.9147, 0.3532], ["C", "2i", 0.4742, 0.4449, 0.2735], ["O", "2i", 0.006, 0.001, 0.7491], ["O", "2i", 0.0349, 0.6757, 0.085], ["O", "2i", 0.0646, 0.6396, 0.8268], ["O", "2i", 0.1711, 0.0466, 0.8985], ["O", "2i", 0.1927, 0.1153, 0.1334], ["O", "2i", 0.2479, 0.7864, 0.9927], ["N", "2i", 0.0422, 0.6993, 0.5549], ["N", "2i", 0.1827, 0.7061, 0.5599], ["N", "2i", 0.2917, 0.3255, 0.9447], ["N", "2i", 0.3124, 0.4239, 0.8593], ["H", "2i", 0.1165, 0.6755, 0.7421], ["H", "2i", 0.0938, 0.4878, 0.2537], ["H", "2i", 0.1053, 0.0307, 0.8446], ["H", "2i", 0.1448, 0.555, 0.8415], ["H", "2i", 0.1951, 0.9489, 0.9364], ["H", "2i", 0.2653, 0.3496, 0.3698], ["H", "2i", 0.4437, 0.0573, 0.2037], ["H", "2i", 0.3936, 0.0654, 0.666], ["H", "2i", 0.446, 0.6181, 0.6795], ["H", "2i", 0.4914, 0.7689, 0.508], ["S", "2i", 0.0056, 0.1969, 0.5613], ["S", "2i", 0.4601, 0.2569, 0.9843]], "relaxed_in": "r²SCAN+rVV10", "starting_structure": "a measured one from the Crystallography Open Database"}, "values": {"electron_mass_mₑ": "over 50", "electron_masses_by_direction_mₑ": {"at 3° from a": "over 50", "at 21° from b": "over 50", "at 19° from the normal to the ab plane": "over 50"}, "electron_density_of_states_mass_mₑ": 19, "effective_density_of_conduction_states_at_300_K_per_cm3": 2.1e+21, "conduction_bottom_at": "zone-boundary point k = (0.5, 0.5, 0)", "distance_to_the_next_conduction_band_of_its_spin_eV": 0.45, "hole_mass_mₑ": 6.6, "hole_masses_by_direction_mₑ": {"along a": 2.2, "at 6° from the normal to the ac plane": "over 50", "at 3° from the normal to the ab plane": "over 50"}, "hole_density_of_states_mass_mₑ": 7.8, "effective_density_of_valence_states_at_300_K_per_cm3": 5.4e+20, "valence_top_at": "zone-boundary point k = (0, 0.5, −0.5)", "distance_to_the_next_valence_band_of_its_spin_eV": 0.2}, "ground_state": {"method": "r²SCAN+rVV10", "program": "dft", "energy_above_hull_meV_per_atom": 263, "magnetic_order": "antiferromagnetic"}, "notes_on_the_results": {"notes": ["The conduction band comes within 0.02 eV of its bottom at the zone-boundary point k = (0, 0.5, −0.5) too.", "Electrons, whose edge lies at the zone-boundary point k = (0.5, 0.5, 0): 490 mₑ at 3° from a, 6800 at 21° from b and 24000 at 19° from the normal to the ab plane, with a harmonic mean of 1300. Their band comes within 0.02 eV of that edge at the zone-boundary point k = (0, 0.5, −0.5), where the gap counts as direct. Their density-of-states mass, with all bands and valleys, is 18.9 mₑ. At the edge's own wavevector, the next band of its spin lies 0.48 eV higher. Among the states within 0.1 eV of the edge, that vertical distance falls to about 0.45 eV.", "Holes, whose edge lies at the zone-boundary point k = (0, 0.5, −0.5): 2.24 mₑ along a, 180 at 6° from the normal to the ac plane and 1900 at 3° from the normal to the ab plane, with a harmonic mean of 6.62. Their density-of-states mass, with all bands and valleys, is 7.75 mₑ. At the edge's own wavevector, the next band of its spin lies 0.28 eV lower. Among the states within 0.1 eV of the edge, that vertical distance falls to about 0.20 eV.", "HSE06 puts the conduction bottom at zone-boundary point k = (0.5, 0.5, 0.5), so the electrons' masses may differ from these.", "HSE06 puts the valence top at zone-boundary point k = (0.5, 0.5, 0), so the holes' masses may differ from these.", "The gap of these bands, 1.85 eV, is well under HSE06's, 3.61, but HSE06 can overstate the gaps of such compounds, so either may be the nearer.", "The remaining notes are on the crystal's structure and ground state.", "Its volume ends 7% smaller than in the measured structure from which it began. The calculation leaves out thermal and zero-point expansion."], "on_the_method": {"known_error": "We have no test on magnets or on bands as narrow as its electrons' and holes', whose masses depend strongly on the functional, and whose real carriers often hop as small polarons."}}, "run_times": {"this_property": ["r²SCAN+rVV10 single point with band energies, 4 runs (74 atoms, 48 k-points, spin-polarised): from 1.9 min (bands at 38 k-points) to 6.7 min (bands at 320 k-points) on 16 vCPUs (AMD EPYC), summing to 19 min.", "BoltzTraP2, band interpolation and Boltzmann transport (74 atoms, 8 bands, 259 irreducible k-points): 3 s on 4 vCPUs (AMD EPYC).", "Together these used 5.2 vCPU-hours."]}}